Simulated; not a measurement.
{"formula": "Ag3CrCl2F6", "space_group": "C2/m", "property": "magnetic ground state among collinear orders", "method": {"name": "r²SCAN+U (U = 1 eV on Cr)", "program": "dft", "known_error": "On oxides and halides with a U in our tests, it told rightly whether a magnet has a net moment or is an antiferromagnet in 158 of 184, missed measured ordered moments by 0.3 μB on average, and gave an order to 10 of 11 that really have none. Its competing phases and elements may have used any of our builds. Put on one zero, their energies agreed within 0.13 meV per atom in nine of ten, but about one magnetic run in fifty ended in another state."}, "notes": ["The moments are spins alone, and a site's is that within a sphere whose radius is about 0.4 of its atom's shortest bond.", "A label such as Ag1 counts that element's sites, in the structure's order.", "The polarisation is averaged over about 0.1 eV.", "Moments that are too large can reverse the polarisation's sign, as they do in iron."], "caution": "Some of these results are doubtful; see the notes after them.", "values": {"magnetic_order": "ferrimagnetic", "kind_of_order_is_decided_in_this_method": true, "net_moment_μB_per_formula_unit": 1.01, "magnetisation_T": 0.062, "site_moments_μB": {"Ag1": -0.27, "Ag2": -0.25, "Cr": 1.98, "Cl": -0.17, "F1": -0.04, "F2": -0.04}, "spin_polarisation_at_fermi_level_percent": 85, "list_of_orders": [{"order": "parallel spins on Cr with Ag1 opposed", "energy_meV_per_magnetic_atom": 0}, {"order": "spins opposed in all of the Cr–Cr pairs at 4.85 Å and none at 6.94 Å", "energy_meV_per_magnetic_atom": 27}, {"order": "spins opposed in all of the Cr–Cr pairs at 4.85 Å and all at 6.94 Å", "energy_meV_per_magnetic_atom": 77}, {"order": "spins opposed in none of the Cr–Cr pairs at 4.85 Å and all at 6.94 Å", "energy_meV_per_magnetic_atom": 81}]}, "structure": {"cell": {"a": 12.359, "b": 6.329, "c": 4.849, "beta": 91.97}, "sites": [["Ag", "2a", 0, 0, 0], ["Ag", "4f", 0.25, 0.25, 0.5], ["Cr", "2d", 0, 0.5, 0.5], ["Cl", "4i", 0.1882, 0, 0.845], ["F", "4i", 0.3771, 0, 0.2766], ["F", "8j", 0.0667, 0.2867, 0.2977]], "relaxed_in": "r²SCAN+U (U = 1 eV on Cr)", "starting_structure": "a calculated one from the Alexandria database"}, "ground_state": {"method": "r²SCAN+U", "program": "dft", "energy_above_hull_meV_per_atom": 18}, "notes_on_the_results": {"notes": ["By their coarse meshes of k-points, the list's energies can be several meV off.", "This is the lowest state found from 19 collinear starts. The list's distances and energies, per Cr, are from rougher runs with fewer k-points, on the structure relaxed from parallel spins. With the two compared states relaxed and with the full k-points, the best other state whose large spins aren't parallel lies 18.0 meV per Cr higher. The list leaves out the state without moments, which lies at +1836.", "The electrons with a U may settle in several states, and this is the lowest that a search found in this cell.", "The minority spin has a gap of 3.39 eV, with the Fermi level within 0.05 eV of its lower edge.", "The crystal comes out as a metal with its U, which suits insulators: a U favours moments, and an order of charges or orbitals that would open a gap can be missed."]}}